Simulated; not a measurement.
{"formula": "Na2MnUN4", "space_group": "P2/m", "property": "electric field gradients and quadrupole couplings", "method": {"name": "r²SCAN", "program": "dft", "known_error": "In our tests on 74 crystals, none a known magnet or with a U, 83 quadrupole couplings lay typically 10% from the measured ones, but small ones can be far off, and in four salts with nearly degenerate d orbitals Fe's Mössbauer splittings were mostly 1.6 to 3 times too large."}, "notes": ["The gradients are for atoms at rest. Vzz is the tensor's principal value of largest size. A coupling is the size of eQVzz/h, for the isotope's tabulated quadrupole moment Q (Stone, IAEA, INDC(NDS)-0833, 2021). A site's number counts its element's sites in the structure's order.", "Spin–orbit coupling is left out, which can move the gradients at and beside U. In our tests it moved some heavy elements' by next to nothing, and Bi's in Bi₂Se₃ by over half.", "The gradients are those of the magnetic state, whose order, uneven filling of the orbitals or slight distortion can give a site a gradient or an asymmetry that the structure's symmetry forbids. Where it makes a site's atoms differ, the largest is given. An NQR line leaves out the hyperfine field of that order, which would split it.", "The remaining notes are on the crystal's structure and ground state.", "One of its competing phases is an azide, and r²SCAN makes azides too stable beside N₂. So an azide can seem stable though the real one would release energy by giving off N₂.", "In our tests against measurement, r²SCAN bound U₂N₃ too strongly, by 0.12 to 0.15 eV per atom, though it had UN's formation energy right.", "With spin–orbit coupling a gap in r²SCAN is usually too narrow, so it needn't be nearer the real one than the gap without.", "r²SCAN can choose the wrong magnetic order, or give one to a crystal that really has none."], "caution": "Some of these results are doubtful; see the notes after them.", "values": {"sites": {"Na1": {"Vzz_1e21_V_per_m2": -1.39, "asymmetry": 0.14, "Vzz_axis": "along c", "isotope": "23Na", "quadrupole_coupling_size_MHz": 3.49, "highest_NQR_line_MHz": 1.75}, "Na2": {"Vzz_1e21_V_per_m2": -0.8, "asymmetry": 0.01, "Vzz_axis": "at 35° to its shortest bond (to N)", "isotope": "23Na", "quadrupole_coupling_size_MHz": 2.01, "highest_NQR_line_MHz": 1.01}, "Mn": {"Vzz_1e21_V_per_m2": -7.01, "asymmetry": 0.36, "isotope": "55Mn", "quadrupole_coupling_size_MHz": 55.9, "highest_NQR_line_MHz": 16.4}, "U": {"Vzz_1e21_V_per_m2": null}, "N1": {"Vzz_1e21_V_per_m2": -3.93, "asymmetry": 0.37, "isotope": "14N", "quadrupole_coupling_size_MHz": 1.94, "highest_NQR_line_MHz": 1.64}, "N2": {"Vzz_1e21_V_per_m2": 2.41, "asymmetry": 0.85, "isotope": "14N", "quadrupole_coupling_size_MHz": 1.19, "highest_NQR_line_MHz": 1.15}}}, "structure": {"cell": {"a": 5.32, "b": 3.336, "c": 5.879, "beta": 107.4}, "sites": [["Na", "1a", 0, 0, 0], ["Na", "1e", 0.5, 0.5, 0], ["Mn", "1f", 0, 0.5, 0.5], ["U", "1g", 0.5, 0, 0.5], ["N", "2m", 0.2202, 0, 0.6864], ["N", "2n", 0.259, 0.5, 0.3105]], "relaxed_in": "r²SCAN", "starting_structure": "a calculated one from the Alexandria database"}, "ground_state": {"method": "r²SCAN", "program": "dft", "energy_above_hull_meV_per_atom": 9, "magnetic_order": "antiferromagnetic"}, "notes_on_the_results": {"notes": ["In 10²¹ V/m², Vzz comes out as +64.5 (asymmetry 0.47) at U. That isn't given as a value, since the f shell may be partly filled, and this calculation can't be relied on for which of its orbitals are filled.", "Where the asymmetry is near 1, Vzz's sign and axis say little.", "The remaining notes are on the crystal's structure and ground state.", "Without a U, the gap in r²SCAN of a compound with moments on an open d shell can be several times too narrow."]}, "run_times": {"this_property": ["r²SCAN single point with electric field gradients (16 atoms, 231 k-points, spin-polarised): 9 s on 16 vCPUs (AMD EPYC)."]}}